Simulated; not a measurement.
{"formula": "CaAg3Ni4O12", "space_group": "Im-3", "property": "magnetic moments under pressure", "method": {"name": "r²SCAN+U (U = 2.4 eV on Ni), from cells of slightly less and more volume with the shape and atoms relaxed, at 0 K", "program": "dft", "known_error": "In our tests of r²SCAN on three strongly magnetic metals, the net moment's fall with pressure was within 12% of the measured one in two of them, but three times too small in YFe₂, and in 29 crystals whose d ln m/d ln V was 1 or more, another meta-GGA found no magnetic order in half, and typically differed by a factor of two in the rest."}, "notes": ["The remaining notes are on the crystal's structure and ground state.", "r²SCAN+U can choose the wrong magnetic order, or give one to a crystal that really has none."], "caution": "The crystal's structure or ground state is in some doubt; see the notes after the results.", "structure": {"cell": {"a": 7.356}, "sites": [["Ag", "6b", 0, 0.5, 0.5], ["Ca", "2a", 0, 0, 0], ["Ni", "8c", 0.25, 0.25, 0.25], ["O", "24g", 0, 0.1826, 0.2977]], "relaxed_in": "r²SCAN+U (U = 2.4 eV on Ni)", "starting_structure": "a calculated one from the Open Quantum Materials Database"}, "values": {"log_moment_slope_with_log_volume": 2.32, "hydrostatic_bulk_modulus_GPa": 179}, "ground_state": {"method": "r²SCAN+U", "program": "dft", "energy_above_hull_meV_per_atom": 46, "magnetic_order": "ferromagnetic"}, "notes_on_the_results": {"notes": ["With 2% less and more volume (steps of 0.02 in ln V), and the shape and atoms relaxed, in the same magnetic order, the pressure changes by +3.78 and −3.38 GPa, which is a bulk modulus of 179 GPa.", "The integral of the spin density's size, which is 0.31 μB per atom, changes by −4.43% when squeezed and by +4.84% when stretched, so d ln m/d ln V is 2.32. The net moment doesn't change.", "The remaining notes are on the crystal's structure and ground state.", "The crystal comes out as a metal with its U, which suits insulators: a U favours moments, and an order of charges or orbitals that would open a gap can be missed."]}, "run_times": {"this_property": ["r²SCAN+U relaxation in a fixed cell, 3 runs (20 atoms, 8×8×8 k-mesh, spin-polarised): from 15 s (3 steps) to 49 s (4 steps) on 16 vCPUs, summing to 90 s."]}}